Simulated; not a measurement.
{"formula": "PdPtP", "space_group": "Pnma", "property": "orbital make-up of the electronic states", "method": {"name": "r²SCAN, with Löwdin's projections of the states", "program": "our DFT code", "known_error": "In our tests on 61 crystals, our DFT code and VASP agreed within 0.05 eV on a centre and 1 point on a share nine times in ten, but another choice of orbitals often changes a share by 10 to 60% of itself, and typically moves a centre by 0.1 eV, or by 0.3 for an early metal's d and 0.7 for a metal's p."}, "notes": ["Our DFT code projects the states on free atoms' orbitals, made orthogonal by Löwdin's method, and our own script averages over energy, so counts and shares are approximate.", "A shell's centre is the mean energy of the middle 80% of its filled states, over all its element's atoms, and its marks are the means around their 10% and 90% points. Its count includes its share of the bonds, so a formally empty shell has one too.", "Energies are from the Fermi level, and states are counted down to −12 eV, or −17 for P 3p. A shell may have gaps between its marks, so its centre is a mean and needn't be a level. Weight in a distant band can pull a mark far out, and the centre too.", "Densities of states are of both spins, and are converged to about 5%, except beside narrow peaks and in dips. Those at the Fermi level are averaged over about 0.1 eV, so beside a steep edge they take in its tail.", "The rest of the states lies in shells that aren't named, such as most elements' outer s, or in no orbital, as between the atoms. Most metals' empty p shells aren't projected on, so their neighbours' counts and shares take in part of that weight.", "These states are calculated without spin–orbit coupling, which would split Pt 5d."], "structure": {"cell": {"a": 7.843, "b": 3.336, "c": 6.917}, "sites": [["Pd", "4c", 0.0381, 0.25, 0.1615], ["Pt", "4c", 0.1463, 0.25, 0.5495], ["P", "4c", 0.2068, 0.25, 0.88]], "relaxed_in": "r²SCAN", "starting_structure": "a calculated one from the Alexandria database"}, "values": {"filled_shells": {"Pd 4d": {"electrons_per_atom": 9.2, "centre_eV": -3.44, "lower_mark_eV": -5.9, "upper_mark_eV": -1.7}, "Pt 5d": {"electrons_per_atom": 8.8, "centre_eV": -4.32, "lower_mark_eV": -6.8, "upper_mark_eV": -2.0}, "P 3p": {"electrons_per_atom": 3.4, "centre_eV": -5.71, "lower_mark_eV": -7.9, "upper_mark_eV": -1.3}}, "states_at_the_fermi_level_per_eV_per_atom": 0.34, "mean_states_per_eV_per_atom_in_ranges_from_the_fermi_level": {"−1.5 to 0 eV": 0.36, "−0.3 to 0 eV": 0.36, "0 to 0.3 eV": 0.42, "0 to 1.5 eV": 0.45}, "shares_at_the_fermi_level_percent": {"P 3p": 30, "Pt 5d": 25, "Pd 4d": 25, "the rest": 20}, "states_at_the_fermi_level_per_eV_per_atom_of_its_element": {"Pd 4d": 0.25, "Pt 5d": 0.26, "P 3p": 0.3}}, "ground_state": {"method": "r²SCAN", "program": "our DFT code", "energy_above_hull_meV_per_atom": 102, "magnetic_order": "none"}, "notes_on_the_results": {"notes": ["Within 1.5 eV of the Fermi level the density of states, per eV and atom and averaged over about 0.1 eV, is highest (0.58) at the lower end of that range. Within 1.5 eV of the Fermi level it is lowest (0.24) at −0.75 eV."]}, "run_times": {"this_property": ["Our DFT code, r²SCAN single point with density of states (12 atoms, 275 k-points, 1,800-point k-mesh for the density of states): 27 s on 16 vCPUs (AMD EPYC)."]}}